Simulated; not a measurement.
{"formula": "C12H7BrN2O2S", "space_group": "P-1", "property": "spin–orbit splittings at the band edges", "method": {"name": "r²SCAN with spin–orbit coupling", "program": "dft", "known_error": "In our tests on 11 semiconductors with no atom heavier than tellurium, r²SCAN's split-off energies were typically 5% under the measured ones (in Carrier and Wei, arXiv:cond-mat/0403409), while its gaps are usually too narrow, and its spin splittings have had only one test against measurement (Sakano et al., arXiv:1205.3005)."}, "notes": ["The bands, and so the gap, were made self-consistent with spin–orbit coupling, with no atom moved.", "The crystal has an inversion, which with time reversal keeps every level twofold, so no band's spins are split.", "Coordinates of k are in the reciprocal axes of the conventional cell.", "The remaining notes are on the crystal's structure and ground state.", "In a crystal of molecules, the gap in r²SCAN+rVV10 was typically 35 to 45% narrower than by G₀W₀ in our tests."], "structure": {"cell": {"a": 7.246, "b": 8.568, "c": 9.646, "alpha": 108.58, "beta": 93.43, "gamma": 96.13}, "sites": [["C", "2i", 0.0792, 0.3697, 0.0996], ["C", "2i", 0.1506, 0.833, 0.9729], ["C", "2i", 0.1541, 0.1017, 0.3419], ["C", "2i", 0.1655, 0.9469, 0.3592], ["C", "2i", 0.2193, 0.7409, 0.8484], ["C", "2i", 0.2259, 0.2492, 0.4529], ["C", "2i", 0.2477, 0.9466, 0.492], ["C", "2i", 0.2782, 0.8066, 0.5459], ["C", "2i", 0.3093, 0.2469, 0.5865], ["C", "2i", 0.3164, 0.0942, 0.6043], ["C", "2i", 0.3873, 0.0524, 0.7337], ["C", "2i", 0.395, 0.7841, 0.7873], ["H", "2i", 0.0863, 0.107, 0.2404], ["H", "2i", 0.1102, 0.8327, 0.2722], ["H", "2i", 0.2225, 0.9494, 0.0472], ["H", "2i", 0.2155, 0.3675, 0.4366], ["H", "2i", 0.3662, 0.3603, 0.6736], ["H", "2i", 0.455, 0.6738, 0.7265], ["H", "2i", 0.4966, 0.8605, 0.8779], ["O", "2i", 0.2408, 0.6579, 0.4846], ["O", "2i", 0.4525, 0.1428, 0.8548], ["N", "2i", 0.0184, 0.2298, 0.9973], ["N", "2i", 0.3628, 0.8788, 0.6892], ["S", "2i", 0.0621, 0.5663, 0.761], ["Br", "2i", 0.2999, 0.5047, 0.099]], "relaxed_in": "r²SCAN+rVV10", "starting_structure": "a measured one from the Crystallography Open Database"}, "values": {"r²SCAN_gap_without_the_coupling_eV": 2.51, "r²SCAN_gap_with_the_coupling_eV": 2.5, "valence_top_at": "near k = (0.42, −0.42, 0.08)", "conduction_bottom_at": "zone-boundary point k = (0, 0.5, 0)", "valence_spin_splitting_meV": 0, "valence_spin_splitting_coefficient_α_eV_Å": 0, "conduction_spin_splitting_meV": 0, "conduction_spin_splitting_coefficient_α_eV_Å": 0}, "ground_state": {"method": "r²SCAN+rVV10", "program": "dft", "energy_above_hull_meV_per_atom": 292, "magnetic_order": "none"}, "notes_on_the_results": {"notes": ["Without the coupling, neither edge is a threefold level that lies clear of the other bands, so no split-off energy is given."]}, "run_times": {"this_property": ["r²SCAN single point, 2 runs (50 atoms): 11 s (75 k-points) and 18 s (24 k-points) on 16 vCPUs.", "r²SCAN single point with band energies, 2 runs (50 atoms, 24 k-points): 16 s (bands at 86 k-points) and 22 s (bands at 45 k-points) on 16 vCPUs.", "r²SCAN+SOC single point with band energies (50 atoms, 24 k-points, with a search for the band edges over many further k-points): 24 s on 16 vCPUs (AMD EPYC).", "Together these used 24 vCPU-minutes."]}}